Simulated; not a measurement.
{"formula": "C5H6NO7V3", "space_group": "P2_1", "property": "magnetic ground state among collinear orders", "method": {"name": "r²SCAN+rVV10", "program": "dft", "known_error": "On insulators without a U in our tests, it told rightly whether a magnet has a net moment or is an antiferromagnet in 124 of 135, missed measured ordered moments by 0.4 μB on average, and gave an order to 9 of 22 that really have none. Its competing phases and elements may have used one too. Put on one zero, their energies agreed within 0.13 meV per atom in nine of ten, but about one magnetic run in fifty ended in another state."}, "notes": ["The moments are spins alone, and a site's is that within a sphere whose radius is about 0.4 of its atom's shortest bond.", "A label such as V1 counts that element's sites, in the structure's order.", "Without a U, the gap in r²SCAN+rVV10 of a compound with moments on an open d shell can be several times too narrow."], "caution": "Some of these results are doubtful; see the notes after them.", "values": {"magnetic_order": "antiferromagnetic", "kind_of_order_is_decided_in_this_method": true, "net_moment_μB_per_formula_unit": 0.0, "site_moments_μB": {"V1": [0.08, -0.08], "V2": [0.61, -0.61], "V3": [0.62, -0.62], "O5": [0.09, -0.09], "O6": [0.09, -0.09]}, "list_of_orders": [{"order": "the ground state's order (spins opposed in none of the V2–V3 pairs at 2.96 Å, all at 3.00 Å, all of the V3–V3 pairs at 3.51 Å, none of the V2–V2 pairs at 5.61 Å and none of the V2–V3 pairs at 8.02 Å)", "energy_meV_per_magnetic_atom": -17.4}, {"order": "spins opposed in none of the V2–V3 pairs at 2.96 Å, all at 3.00 Å, all of the V3–V3 pairs at 3.51 Å, none of the V2–V2 pairs at 5.61 Å and all of the V2–V3 pairs at 8.02 Å", "energy_meV_per_magnetic_atom": -17.4}, {"order": "spins opposed in none of the V2–V3 pairs at 2.96 Å, all at 3.00 Å, all of the V3–V3 pairs at 3.51 Å, all of the V2–V2 pairs at 5.61 Å and all of the V2–V3 pairs at 8.02 Å", "energy_meV_per_magnetic_atom": -16.8}, {"order": "spins opposed in all of the V2–V3 pairs at 2.96 Å, none at 3.00 Å, all of the V3–V3 pairs at 3.51 Å, none of the V2–V2 pairs at 5.61 Å and all of the V2–V3 pairs at 8.02 Å", "energy_meV_per_magnetic_atom": -6.0}, {"order": "parallel spins", "energy_meV_per_magnetic_atom": 0}]}, "structure": {"cell": {"a": 7.465, "b": 6.599, "c": 9.962, "beta": 98.46}, "sites": [["N", "2a", 0.1465, 0.015, 0.1833], ["H", "2a", 0.0889, 0.3075, 0.1193], ["H", "2a", 0.0837, 0.0377, 0.2686], ["H", "2a", 0.2382, 0.2602, 0.9092], ["H", "2a", 0.2103, 0.7216, 0.2467], ["H", "2a", 0.3748, 0.9212, 0.8724], ["H", "2a", 0.3632, 0.6489, 0.0436], ["V", "2a", 0.1377, 0.0503, 0.5628], ["V", "2a", 0.2716, 0.5442, 0.6395], ["V", "2a", 0.4627, 0.3283, 0.4404], ["C", "2a", 0.1511, 0.1669, 0.0944], ["C", "2a", 0.2339, 0.1375, 0.981], ["C", "2a", 0.2222, 0.8334, 0.169], ["C", "2a", 0.3109, 0.9495, 0.9617], ["C", "2a", 0.3057, 0.7965, 0.0569], ["O", "2a", 0.0115, 0.5438, 0.5872], ["O", "2a", 0.0268, 0.061, 0.6878], ["O", "2a", 0.2768, 0.8269, 0.579], ["O", "2a", 0.2762, 0.2708, 0.561], ["O", "2a", 0.3013, 0.5322, 0.8012], ["O", "2a", 0.3617, 0.4159, 0.2998], ["O", "2a", 0.5023, 0.542, 0.5716]], "relaxed_in": "r²SCAN+rVV10", "starting_structure": "a measured one from the Crystallography Open Database"}, "ground_state": {"method": "r²SCAN+rVV10", "program": "dft", "energy_above_hull_meV_per_atom": 144}, "notes_on_the_results": {"notes": ["By their coarse meshes of k-points, the list's energies can be several meV off.", "Spins are opposed in all of the V2–V3 pairs at 2.92 Å and in none at 2.97 Å. The spins form (120) layers 1.3 to 1.7 Å apart, two up and two down.", "This is the lowest state found from 19 collinear starts. The list's distances and energies, per magnetic atom, are from rougher runs with fewer k-points, on the structure relaxed from parallel spins. With the two compared states relaxed and with the full k-points, this state lies 27 meV per magnetic atom below parallel spins. The list leaves out further states, from −16.8 up. The atoms that count as magnetic here are 2/3 of the V."]}}